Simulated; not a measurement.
{"formula": "Fe6Pd5Pt", "space_group": "Immm", "property": "plasma frequency and Fermi velocity", "method": {"name": "r²SCAN", "program": "The DFT code and BoltzTraP2 26.3.1", "known_error": "In our tests on 28 metals, its plasma frequencies missed the measured ones by 13% in the median and were mostly too high, most of all in the magnets Fe and FeSn, at 1.7 and 2.6 times the measured."}, "notes": ["BoltzTraP2 interpolated the bands from 3789 irreducible k-points. The sums over the Fermi surface are at 300 K, without spin–orbit coupling. The plasma frequency is Drude's, unscreened. All electrons are taken to have one mean free path λ, which isn't calculated. Correlations that make electrons heavier are left out.", "These are the figures of the magnetic order that is given, and can change much with that order.", "The remaining notes are on the crystal's structure and ground state.", "r²SCAN puts the magnetic metals Cr, Fe and Co too low in energy beside many of their compounds, so one that has been made can seem unstable, most of all where that element is among its competing phases.", "r²SCAN can give a metal moments that are too large, or that the real one lacks, and can choose the wrong order."], "structure": {"cell": {"a": 3.844, "b": 7.446, "c": 11.509}, "sites": [["Fe", "4g", 0, 0.2513, 0], ["Fe", "8l", 0, 0.2493, 0.3338], ["Pd", "2b", 0, 0.5, 0.5], ["Pd", "4i", 0, 0, 0.1657], ["Pd", "4j", 0.5, 0, 0.3313], ["Pt", "2c", 0.5, 0.5, 0]], "relaxed_in": "r²SCAN", "starting_structure": "a calculated one from the Alexandria database"}, "values": {"plasma_frequency_eV": 6.12, "rms_fermi_velocity_1e5_m_per_s": 5.71, "resistivity_times_mean_free_path_1e-16_ohm_m2": 9.34, "lowest_plasma_frequency_eV": 6.09, "highest_plasma_frequency_eV": 6.15, "resistivity_times_mean_free_path_along_best_axis_1e-16_ohm_m2": 8.72, "resistivity_times_mean_free_path_along_worst_axis_1e-16_ohm_m2": 10.3, "spin_polarisation_of_current_percent": 45}, "ground_state": {"method": "r²SCAN", "program": "dft", "energy_above_hull_meV_per_atom": 13, "magnetic_order": "ferromagnetic"}, "notes_on_the_results": {"notes": ["The plasma frequency is 6.15 eV along b, 6.13 along a and 6.09 along c, with a root mean square of 6.12.", "The resistivity times λ is 8.72 × 10⁻¹⁶ Ω m² along a, 9.13 along c and 10.3 along b, with a harmonic mean of 9.34.", "The mean plasma frequency is 5.20 eV for the majority spin and 3.22 eV for the minority spin, which add in squares. In these sums the two spins have 0.12 and 0.48 states per eV and atom, with root-mean-square velocities of 10.8 and 3.36 × 10⁵ m/s. With one relaxation time, the current's spin polarisation is 45%, in favour of the majority spin."]}, "run_times": {"this_property": ["r²SCAN single point with band energies, 29 runs (12 atoms, 540 k-points, spin-polarised): from 27 s (bands at 78 k-points) to 63 s (bands at 315 k-points) on 16 vCPUs (AMD EPYC), summing to 21 min.", "BoltzTraP2, band interpolation and Boltzmann transport, 4 runs (12 atoms): from 36 s (18 bands, 78 irreducible k-points) to 47 s (17 bands, 1,319 irreducible k-points) on 4 vCPUs (Intel Xeon), summing to 2.6 min.", "BoltzTraP2, band interpolation and Boltzmann transport (12 atoms, 18 bands, 3,789 irreducible k-points): 94 s on 32 vCPUs (Intel Xeon).", "Together these used 6.7 vCPU-hours."]}}